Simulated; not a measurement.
{"series": "Cl atoms in place of O in amorphous In–Ga–Zn oxide (In:Ga:Zn = 4:1:1)", "what_changes": "the site, named by the metals about the O that was taken out", "about": "These values are gathered from the members' own records, and the series may have further members that aren't given here. A pair of members is compared in the methods that have both. The methods disagree on it if two put it in opposite orders, each by more than any stated margin, and it's otherwise too close to tell if one is within that margin. Signs are counted likewise. A percentage is null where the mean size is within the margin. Agreement between methods doesn't show that they're right.", "quantities": [{"quantity": "the formation energy at charge +1, in eV", "methods_and_checks": ["Plane-wave PAW DFT in our DFT code, in periodic amorphous cells of about 72 metal atoms that a learned potential quenched and r²SCAN relaxed. r²SCAN found the structures, and the hybrids are single points there. DD-PBE0 has 1/ε∞ of exact exchange, and HISS is a double range-separated hybrid. Each site is an O that was chosen at random, apart from its cell's others. \"HSE06, relaxed\" is no single point, but has each structure converged again in HSE06. At each charge DFT relaxed starting structures about the site. Where a first round of those gave a form of the wanted sort, with an even number of electrons, a learned potential proposed more. The lowest form of that sort was taken, which needn't be the lowest in the cell. Where hops were searched, it then settled, step by step, into any lower minimum that it reaches with its charge kept, either over less than 0.2 eV or, if that minimum is no hop away, by a way no higher than its lowest hop. The film wasn't annealed about it. At +1 it's the ion Cl⁻ at the chosen O's site, or within 2.5 Å of it. At −1, r²SCAN searched for a form that traps two further electrons on metals, of which one lies within 4.2 Å of that site or of the ion. Where there is none, or the level (+1/−1) lies over the conduction edge, it's a shallow donor as far as this search shows, and any such trap is at most metastable. Its starts had the ion at or beside its site, so that form and level are for an ion that has had no time to diffuse away. Parting into a neutral vacancy and a distant ion is often lower, and is estimated apart, where both were calculated. That adds the vacancy's formation energy to that of the added ion that is its cell's lowest in r²SCAN, with no interaction or barrier. Charge 0 wasn't searched, since all three traps of one electron that we tested gave it to the band in a larger cell. A formation energy has the Fermi level at the same method's conduction edge, counts Cl from ½Cl₂ and O from ½O₂ at rest, and has Kumagai and Oba's correction for a charge's images. A level (q/q′) is the Fermi level at which those charges' lowest forms tie. Unless they say otherwise, levels are counted from the same method's conduction edge in the perfect cell, with its atoms at rest, so a positive one is in the band. The valence edge is that cell's highest filled level, and a level under it means that the holes would rather be in the band. Two charges' forms may lie at different places, and what is calculated from both then includes the energy of that move. A site that has no such form, as one that traps nothing, has no value. At 30 sites of ten such defects in three compositions, r²SCAN's search was repeated with up to twice the starts and other random shakes. Of their 55 forms, 51 kept their energy within 0.05 eV. The other four differed by 0.3 to 0.5 eV (20 to 35% of r²SCAN's mean gap), two each way, so a search can miss a lower form. The two that fell were among the five traps beside F or Cl, so the level (+1/−1) may well be too high, there by 0.15 eV. In cells four times as large, relaxed again in r²SCAN at the lower cutoff and with no new search, 55 formation energies moved by 0.13 eV, and 39 levels by 0.12 (root mean squares; both about 9% of that gap). Those of charged added O, of two holes and of two trapped electrons moved by up to 0.5. At the same structures, 16 r²SCAN levels differed in VASP by 0.04 eV, and 47 formation energies by 0.08 (root mean squares; 3 and 6% of that gap). At 15 sites this defect's formation energy at +1 was higher there, by 0.13 eV (9%) on average, for a reason that we haven't traced. From each method's conduction edge, 27 two-electron levels of added O, and of N, F or Cl in an O's place, lay on average 0.60 eV higher in r²SCAN than in the RPA with G₀W₀'s edge, and 0.42 higher in HSE06 (20 and 14% of G₀W₀'s gap). DD-PBE0's and HISS's differed from the RPA's by 2 and 4% of it (root mean squares). No energy or level of this defect in an amorphous film was compared with a measurement, so those and their trends with composition are unchecked. In crystals, the enthalpies of making ZnCl₂, GaCl₃ and InCl₃ from their metals' oxides and Cl₂, with O₂ given off, were compared with measured ones, at 298 K and with r²SCAN's harmonic modes. HSE06's were 0.06 eV off for each Cl (a root mean square; 25% of these small enthalpies), within our bar of 0.2 eV, r²SCAN's 28%, DD-PBE0's 24% and HISS's 9%. HSE06's changes between metals were off by 12% of the measured changes, within our bar of 50%. None has dispersion, which would lower these open crystals, so errors may cancel there. HSE06's gap of amorphous InGaZnO₄ is 21% under measured ones, and DD-PBE0's and HISS's are 8 to 9% over."], "members": [{"member": "cell 1, site 98 (In4)", "note": "r²SCAN found no trap for further electrons at it. A form of it settled lower while its hops were searched.", "r²SCAN": 1.2, "HSE06": 1.55, "DD-PBE0": 1.87, "HISS": 2.04, "HSE06, relaxed": 1.62}, {"member": "cell 2, site 171 (In3Ga)", "note": "Its own metals are In4. r²SCAN found no trap for further electrons at it.", "r²SCAN": 2.06, "HSE06": 2.26, "DD-PBE0": 2.58, "HISS": 2.7, "HSE06, relaxed": 2.29}, {"member": "cell 3, site 166 (In2GaZn)", "note": "Its own metals are In2Zn. r²SCAN found no trap for further electrons at it. A form of it settled lower while its hops were searched.", "r²SCAN": 0.75, "HSE06": 0.96, "DD-PBE0": 1.27, "HISS": 1.24}, {"member": "cell 4, site 133 (In3Zn)", "note": "Its own metals are In3.", "r²SCAN": 1.54, "HSE06": 1.64, "DD-PBE0": 1.94, "HISS": 1.78, "HSE06, relaxed": 1.65}, {"member": "cell 5, site 103 (In3)", "note": "Its own metals are In4. A form of it settled lower while its hops were searched.", "r²SCAN": 1.58, "HSE06": 1.9, "DD-PBE0": 2.23, "HISS": 2.43, "HSE06, relaxed": 1.94}, {"member": "cell 6, site 86 (In3Zn)", "r²SCAN": 0.9, "HSE06": 1.07, "DD-PBE0": 1.39, "HISS": 1.37, "HSE06, relaxed": 1.14}, {"member": "cell 7, site 169 (In4)", "note": "r²SCAN found no trap for further electrons at it.", "r²SCAN": 1.61, "HSE06": 1.92, "DD-PBE0": 2.24, "HISS": 2.37, "HSE06, relaxed": 1.96}]}, {"quantity": "the Fermi level at which the ion at charge +1 would take two electrons and part into a neutral vacancy and a distant ion, from the conduction edge, in eV", "methods_and_checks": ["Plane-wave PAW DFT in our DFT code, in periodic amorphous cells of about 72 metal atoms that a learned potential quenched and r²SCAN relaxed. r²SCAN found the structures, and the hybrids are single points there. DD-PBE0 has 1/ε∞ of exact exchange, and HISS is a double range-separated hybrid. Each site is an O that was chosen at random, apart from its cell's others. \"HSE06, relaxed\" is no single point, but has each structure converged again in HSE06. At each charge DFT relaxed starting structures about the site. Where a first round of those gave a form of the wanted sort, with an even number of electrons, a learned potential proposed more. The lowest form of that sort was taken, which needn't be the lowest in the cell. Where hops were searched, it then settled, step by step, into any lower minimum that it reaches with its charge kept, either over less than 0.2 eV or, if that minimum is no hop away, by a way no higher than its lowest hop. The film wasn't annealed about it. At +1 it's the ion Cl⁻ at the chosen O's site, or within 2.5 Å of it. At −1, r²SCAN searched for a form that traps two further electrons on metals, of which one lies within 4.2 Å of that site or of the ion. Where there is none, or the level (+1/−1) lies over the conduction edge, it's a shallow donor as far as this search shows, and any such trap is at most metastable. Its starts had the ion at or beside its site, so that form and level are for an ion that has had no time to diffuse away. Parting into a neutral vacancy and a distant ion is often lower, and is estimated apart, where both were calculated. That adds the vacancy's formation energy to that of the added ion that is its cell's lowest in r²SCAN, with no interaction or barrier. Charge 0 wasn't searched, since all three traps of one electron that we tested gave it to the band in a larger cell. A formation energy has the Fermi level at the same method's conduction edge, counts Cl from ½Cl₂ and O from ½O₂ at rest, and has Kumagai and Oba's correction for a charge's images. A level (q/q′) is the Fermi level at which those charges' lowest forms tie. Unless they say otherwise, levels are counted from the same method's conduction edge in the perfect cell, with its atoms at rest, so a positive one is in the band. The valence edge is that cell's highest filled level, and a level under it means that the holes would rather be in the band. Two charges' forms may lie at different places, and what is calculated from both then includes the energy of that move. A site that has no such form, as one that traps nothing, has no value. At 30 sites of ten such defects in three compositions, r²SCAN's search was repeated with up to twice the starts and other random shakes. Of their 55 forms, 51 kept their energy within 0.05 eV. The other four differed by 0.3 to 0.5 eV (20 to 35% of r²SCAN's mean gap), two each way, so a search can miss a lower form. The two that fell were among the five traps beside F or Cl, so the level (+1/−1) may well be too high, there by 0.15 eV. In cells four times as large, relaxed again in r²SCAN at the lower cutoff and with no new search, 55 formation energies moved by 0.13 eV, and 39 levels by 0.12 (root mean squares; both about 9% of that gap). Those of charged added O, of two holes and of two trapped electrons moved by up to 0.5. At the same structures, 16 r²SCAN levels differed in VASP by 0.04 eV, and 47 formation energies by 0.08 (root mean squares; 3 and 6% of that gap). At 15 sites this defect's formation energy at +1 was higher there, by 0.13 eV (9%) on average, for a reason that we haven't traced. From each method's conduction edge, 27 two-electron levels of added O, and of N, F or Cl in an O's place, lay on average 0.60 eV higher in r²SCAN than in the RPA with G₀W₀'s edge, and 0.42 higher in HSE06 (20 and 14% of G₀W₀'s gap). DD-PBE0's and HISS's differed from the RPA's by 2 and 4% of it (root mean squares). No energy or level of this defect in an amorphous film was compared with a measurement, so those and their trends with composition are unchecked. In crystals, the enthalpies of making ZnCl₂, GaCl₃ and InCl₃ from their metals' oxides and Cl₂, with O₂ given off, were compared with measured ones, at 298 K and with r²SCAN's harmonic modes. HSE06's were 0.06 eV off for each Cl (a root mean square; 25% of these small enthalpies), within our bar of 0.2 eV, r²SCAN's 28%, DD-PBE0's 24% and HISS's 9%. HSE06's changes between metals were off by 12% of the measured changes, within our bar of 50%. None has dispersion, which would lower these open crystals, so errors may cancel there. HSE06's gap of amorphous InGaZnO₄ is 21% under measured ones, and DD-PBE0's and HISS's are 8 to 9% over."], "members": [{"member": "cell 1, site 98 (In4)", "note": "A form of it settled lower while its hops were searched. The bare vacancy is shallow in r²SCAN.", "r²SCAN": 0.98, "HSE06": 0.98, "DD-PBE0": 0.68, "HISS": 1.0}, {"member": "cell 4, site 133 (In3Zn)", "note": "The bare vacancy is shallow in r²SCAN.", "r²SCAN": 0.78, "HSE06": 0.67, "DD-PBE0": 0.38, "HISS": 0.58, "HSE06, relaxed": 0.63}, {"member": "cell 6, site 86 (In3Zn)", "r²SCAN": 0.94, "HSE06": 0.71, "DD-PBE0": 0.38, "HISS": 0.31, "HSE06, relaxed": 0.66}], "agreement": {"margin": 0.05, "all methods": {"on_each_member's_sign": {"agree": 3, "disagree": 0}, "on_each_pair's_order": {"agree": 1, "disagree": 1, "too_close_to_tell": 1}}, "HSE06 against r²SCAN": {"on_each_member's_sign": {"agree": 3, "disagree": 0}, "on_each_pair's_order": {"agree": 1, "disagree": 0, "too_close_to_tell": 2}, "mean_difference": -0.113, "mean_absolute_difference_as_percent_of_the_mean_size": 12.6, "mean_absolute_difference_in_changes_between_members_as_percent_of_their_mean_size": 115.0}, "DD-PBE0 against r²SCAN": {"on_each_member's_sign": {"agree": 3, "disagree": 0}, "on_each_pair's_order": {"agree": 1, "disagree": 0, "too_close_to_tell": 2}, "mean_difference": -0.42, "mean_absolute_difference_as_percent_of_the_mean_size": 46.7, "mean_absolute_difference_in_changes_between_members_as_percent_of_their_mean_size": 130.0}, "HISS against r²SCAN": {"on_each_member's_sign": {"agree": 3, "disagree": 0}, "on_each_pair's_order": {"agree": 1, "disagree": 1, "too_close_to_tell": 1}, "mean_difference": -0.27, "mean_absolute_difference_as_percent_of_the_mean_size": 31.5, "mean_absolute_difference_in_changes_between_members_as_percent_of_their_mean_size": 325.0}, "HSE06, relaxed against r²SCAN": {"on_each_member's_sign": {"agree": 2, "disagree": 0}, "on_each_pair's_order": {"agree": 0, "disagree": 0, "too_close_to_tell": 1}, "mean_difference": -0.215, "mean_absolute_difference_as_percent_of_the_mean_size": 25.0, "mean_absolute_difference_in_changes_between_members_as_percent_of_their_mean_size": 81.2}}}, {"quantity": "the energy of filling the same site's vacancy from ½Cl₂, from charge 0 to +1, with electrons at the conduction edge, in eV", "methods_and_checks": ["Plane-wave PAW DFT in our DFT code, in periodic amorphous cells of about 72 metal atoms that a learned potential quenched and r²SCAN relaxed. r²SCAN found the structures, and the hybrids are single points there. DD-PBE0 has 1/ε∞ of exact exchange, and HISS is a double range-separated hybrid. Each site is an O that was chosen at random, apart from its cell's others. \"HSE06, relaxed\" is no single point, but has each structure converged again in HSE06. At each charge DFT relaxed starting structures about the site. Where a first round of those gave a form of the wanted sort, with an even number of electrons, a learned potential proposed more. The lowest form of that sort was taken, which needn't be the lowest in the cell. Where hops were searched, it then settled, step by step, into any lower minimum that it reaches with its charge kept, either over less than 0.2 eV or, if that minimum is no hop away, by a way no higher than its lowest hop. The film wasn't annealed about it. At +1 it's the ion Cl⁻ at the chosen O's site, or within 2.5 Å of it. At −1, r²SCAN searched for a form that traps two further electrons on metals, of which one lies within 4.2 Å of that site or of the ion. Where there is none, or the level (+1/−1) lies over the conduction edge, it's a shallow donor as far as this search shows, and any such trap is at most metastable. Its starts had the ion at or beside its site, so that form and level are for an ion that has had no time to diffuse away. Parting into a neutral vacancy and a distant ion is often lower, and is estimated apart, where both were calculated. That adds the vacancy's formation energy to that of the added ion that is its cell's lowest in r²SCAN, with no interaction or barrier. Charge 0 wasn't searched, since all three traps of one electron that we tested gave it to the band in a larger cell. A formation energy has the Fermi level at the same method's conduction edge, counts Cl from ½Cl₂ and O from ½O₂ at rest, and has Kumagai and Oba's correction for a charge's images. A level (q/q′) is the Fermi level at which those charges' lowest forms tie. Unless they say otherwise, levels are counted from the same method's conduction edge in the perfect cell, with its atoms at rest, so a positive one is in the band. The valence edge is that cell's highest filled level, and a level under it means that the holes would rather be in the band. Two charges' forms may lie at different places, and what is calculated from both then includes the energy of that move. A site that has no such form, as one that traps nothing, has no value. At 30 sites of ten such defects in three compositions, r²SCAN's search was repeated with up to twice the starts and other random shakes. Of their 55 forms, 51 kept their energy within 0.05 eV. The other four differed by 0.3 to 0.5 eV (20 to 35% of r²SCAN's mean gap), two each way, so a search can miss a lower form. The two that fell were among the five traps beside F or Cl, so the level (+1/−1) may well be too high, there by 0.15 eV. In cells four times as large, relaxed again in r²SCAN at the lower cutoff and with no new search, 55 formation energies moved by 0.13 eV, and 39 levels by 0.12 (root mean squares; both about 9% of that gap). Those of charged added O, of two holes and of two trapped electrons moved by up to 0.5. At the same structures, 16 r²SCAN levels differed in VASP by 0.04 eV, and 47 formation energies by 0.08 (root mean squares; 3 and 6% of that gap). At 15 sites this defect's formation energy at +1 was higher there, by 0.13 eV (9%) on average, for a reason that we haven't traced. From each method's conduction edge, 27 two-electron levels of added O, and of N, F or Cl in an O's place, lay on average 0.60 eV higher in r²SCAN than in the RPA with G₀W₀'s edge, and 0.42 higher in HSE06 (20 and 14% of G₀W₀'s gap). DD-PBE0's and HISS's differed from the RPA's by 2 and 4% of it (root mean squares). No energy or level of this defect in an amorphous film was compared with a measurement, so those and their trends with composition are unchecked. In crystals, the enthalpies of making ZnCl₂, GaCl₃ and InCl₃ from their metals' oxides and Cl₂, with O₂ given off, were compared with measured ones, at 298 K and with r²SCAN's harmonic modes. HSE06's were 0.06 eV off for each Cl (a root mean square; 25% of these small enthalpies), within our bar of 0.2 eV, r²SCAN's 28%, DD-PBE0's 24% and HISS's 9%. HSE06's changes between metals were off by 12% of the measured changes, within our bar of 50%. None has dispersion, which would lower these open crystals, so errors may cancel there. HSE06's gap of amorphous InGaZnO₄ is 21% under measured ones, and DD-PBE0's and HISS's are 8 to 9% over."], "members": [{"member": "cell 1, site 98 (In4)", "note": "The bare vacancy is shallow in r²SCAN.", "r²SCAN": -2.4, "HSE06": -2.06, "DD-PBE0": -1.81, "HISS": -2.38, "HSE06, relaxed": -1.91}, {"member": "cell 4, site 133 (In3Zn)", "note": "The bare vacancy is shallow in r²SCAN.", "r²SCAN": -2.08, "HSE06": -1.81, "DD-PBE0": -1.58, "HISS": -2.35, "HSE06, relaxed": -1.78}, {"member": "cell 6, site 86 (In3Zn)", "r²SCAN": -2.81, "HSE06": -2.41, "DD-PBE0": -2.13, "HISS": -2.55, "HSE06, relaxed": -2.35}], "agreement": {"margin": 0.05, "all methods": {"on_each_member's_sign": {"agree": 3, "disagree": 0}, "on_each_pair's_order": {"agree": 2, "disagree": 0, "too_close_to_tell": 1}}, "HSE06 against r²SCAN": {"on_each_member's_sign": {"agree": 3, "disagree": 0}, "on_each_pair's_order": {"agree": 3, "disagree": 0}, "mean_difference": 0.337, "mean_absolute_difference_as_percent_of_the_mean_size": 13.9, "mean_absolute_difference_in_changes_between_members_as_percent_of_their_mean_size": 17.8}, "DD-PBE0 against r²SCAN": {"on_each_member's_sign": {"agree": 3, "disagree": 0}, "on_each_pair's_order": {"agree": 3, "disagree": 0}, "mean_difference": 0.59, "mean_absolute_difference_as_percent_of_the_mean_size": 24.3, "mean_absolute_difference_in_changes_between_members_as_percent_of_their_mean_size": 24.7}, "HISS against r²SCAN": {"on_each_member's_sign": {"agree": 3, "disagree": 0}, "on_each_pair's_order": {"agree": 2, "disagree": 0, "too_close_to_tell": 1}, "mean_difference": 0.00333, "mean_absolute_difference_as_percent_of_the_mean_size": 7.5, "mean_absolute_difference_in_changes_between_members_as_percent_of_their_mean_size": 72.6}, "HSE06, relaxed against r²SCAN": {"on_each_member's_sign": {"agree": 3, "disagree": 0}, "on_each_pair's_order": {"agree": 3, "disagree": 0}, "mean_difference": 0.417, "mean_absolute_difference_as_percent_of_the_mean_size": 17.1, "mean_absolute_difference_in_changes_between_members_as_percent_of_their_mean_size": 26.0}}}, {"quantity": "the energy of filling the same site's vacancy from ½Cl₂, from charge +2 to +1, with electrons at the conduction edge, in eV", "methods_and_checks": ["Plane-wave PAW DFT in our DFT code, in periodic amorphous cells of about 72 metal atoms that a learned potential quenched and r²SCAN relaxed. r²SCAN found the structures, and the hybrids are single points there. DD-PBE0 has 1/ε∞ of exact exchange, and HISS is a double range-separated hybrid. Each site is an O that was chosen at random, apart from its cell's others. \"HSE06, relaxed\" is no single point, but has each structure converged again in HSE06. At each charge DFT relaxed starting structures about the site. Where a first round of those gave a form of the wanted sort, with an even number of electrons, a learned potential proposed more. The lowest form of that sort was taken, which needn't be the lowest in the cell. Where hops were searched, it then settled, step by step, into any lower minimum that it reaches with its charge kept, either over less than 0.2 eV or, if that minimum is no hop away, by a way no higher than its lowest hop. The film wasn't annealed about it. At +1 it's the ion Cl⁻ at the chosen O's site, or within 2.5 Å of it. At −1, r²SCAN searched for a form that traps two further electrons on metals, of which one lies within 4.2 Å of that site or of the ion. Where there is none, or the level (+1/−1) lies over the conduction edge, it's a shallow donor as far as this search shows, and any such trap is at most metastable. Its starts had the ion at or beside its site, so that form and level are for an ion that has had no time to diffuse away. Parting into a neutral vacancy and a distant ion is often lower, and is estimated apart, where both were calculated. That adds the vacancy's formation energy to that of the added ion that is its cell's lowest in r²SCAN, with no interaction or barrier. Charge 0 wasn't searched, since all three traps of one electron that we tested gave it to the band in a larger cell. A formation energy has the Fermi level at the same method's conduction edge, counts Cl from ½Cl₂ and O from ½O₂ at rest, and has Kumagai and Oba's correction for a charge's images. A level (q/q′) is the Fermi level at which those charges' lowest forms tie. Unless they say otherwise, levels are counted from the same method's conduction edge in the perfect cell, with its atoms at rest, so a positive one is in the band. The valence edge is that cell's highest filled level, and a level under it means that the holes would rather be in the band. Two charges' forms may lie at different places, and what is calculated from both then includes the energy of that move. A site that has no such form, as one that traps nothing, has no value. At 30 sites of ten such defects in three compositions, r²SCAN's search was repeated with up to twice the starts and other random shakes. Of their 55 forms, 51 kept their energy within 0.05 eV. The other four differed by 0.3 to 0.5 eV (20 to 35% of r²SCAN's mean gap), two each way, so a search can miss a lower form. The two that fell were among the five traps beside F or Cl, so the level (+1/−1) may well be too high, there by 0.15 eV. In cells four times as large, relaxed again in r²SCAN at the lower cutoff and with no new search, 55 formation energies moved by 0.13 eV, and 39 levels by 0.12 (root mean squares; both about 9% of that gap). Those of charged added O, of two holes and of two trapped electrons moved by up to 0.5. At the same structures, 16 r²SCAN levels differed in VASP by 0.04 eV, and 47 formation energies by 0.08 (root mean squares; 3 and 6% of that gap). At 15 sites this defect's formation energy at +1 was higher there, by 0.13 eV (9%) on average, for a reason that we haven't traced. From each method's conduction edge, 27 two-electron levels of added O, and of N, F or Cl in an O's place, lay on average 0.60 eV higher in r²SCAN than in the RPA with G₀W₀'s edge, and 0.42 higher in HSE06 (20 and 14% of G₀W₀'s gap). DD-PBE0's and HISS's differed from the RPA's by 2 and 4% of it (root mean squares). No energy or level of this defect in an amorphous film was compared with a measurement, so those and their trends with composition are unchecked. In crystals, the enthalpies of making ZnCl₂, GaCl₃ and InCl₃ from their metals' oxides and Cl₂, with O₂ given off, were compared with measured ones, at 298 K and with r²SCAN's harmonic modes. HSE06's were 0.06 eV off for each Cl (a root mean square; 25% of these small enthalpies), within our bar of 0.2 eV, r²SCAN's 28%, DD-PBE0's 24% and HISS's 9%. HSE06's changes between metals were off by 12% of the measured changes, within our bar of 50%. None has dispersion, which would lower these open crystals, so errors may cancel there. HSE06's gap of amorphous InGaZnO₄ is 21% under measured ones, and DD-PBE0's and HISS's are 8 to 9% over."], "members": [{"member": "cell 1, site 98 (In4)", "r²SCAN": -0.91, "HSE06": -0.77, "DD-PBE0": -1.13, "HISS": -1.35, "HSE06, relaxed": -0.8}, {"member": "cell 2, site 171 (In3Ga)", "r²SCAN": -0.47, "HSE06": -0.31, "DD-PBE0": -0.67, "HISS": -0.8, "HSE06, relaxed": -0.34}, {"member": "cell 3, site 166 (In2GaZn)", "r²SCAN": -1.13, "HSE06": -1.11, "DD-PBE0": -1.49, "HISS": -1.93, "HSE06, relaxed": -1.16}, {"member": "cell 4, site 133 (In3Zn)", "r²SCAN": -1.3, "HSE06": -1.16, "DD-PBE0": -1.54, "HISS": -1.99, "HSE06, relaxed": -1.19}, {"member": "cell 6, site 86 (In3Zn)", "r²SCAN": -2.12, "HSE06": -1.91, "DD-PBE0": -2.28, "HISS": -2.58, "HSE06, relaxed": -2.01}], "agreement": {"margin": 0.05, "all methods": {"on_each_member's_sign": {"agree": 5, "disagree": 0}, "on_each_pair's_order": {"agree": 9, "disagree": 0, "too_close_to_tell": 1}}, "HSE06 against r²SCAN": {"on_each_member's_sign": {"agree": 5, "disagree": 0}, "on_each_pair's_order": {"agree": 9, "disagree": 0, "too_close_to_tell": 1}, "mean_difference": 0.134, "mean_absolute_difference_as_percent_of_the_mean_size": 11.3, "mean_absolute_difference_in_changes_between_members_as_percent_of_their_mean_size": 10.8}, "DD-PBE0 against r²SCAN": {"on_each_member's_sign": {"agree": 5, "disagree": 0}, "on_each_pair's_order": {"agree": 9, "disagree": 0, "too_close_to_tell": 1}, "mean_difference": -0.236, "mean_absolute_difference_as_percent_of_the_mean_size": 19.9, "mean_absolute_difference_in_changes_between_members_as_percent_of_their_mean_size": 11.9}, "HISS against r²SCAN": {"on_each_member's_sign": {"agree": 5, "disagree": 0}, "on_each_pair's_order": {"agree": 10, "disagree": 0}, "mean_difference": -0.544, "mean_absolute_difference_as_percent_of_the_mean_size": 45.9, "mean_absolute_difference_in_changes_between_members_as_percent_of_their_mean_size": 32.2}, "HSE06, relaxed against r²SCAN": {"on_each_member's_sign": {"agree": 5, "disagree": 0}, "on_each_pair's_order": {"agree": 9, "disagree": 0, "too_close_to_tell": 1}, "mean_difference": 0.086, "mean_absolute_difference_as_percent_of_the_mean_size": 8.3, "mean_absolute_difference_in_changes_between_members_as_percent_of_their_mean_size": 8.7}}}, {"quantity": "the level (+1/−1) from the conduction edge, in eV", "methods_and_checks": ["Plane-wave PAW DFT in our DFT code, in periodic amorphous cells of about 72 metal atoms that a learned potential quenched and r²SCAN relaxed. r²SCAN found the structures, and the hybrids are single points there. DD-PBE0 has 1/ε∞ of exact exchange, and HISS is a double range-separated hybrid. Each site is an O that was chosen at random, apart from its cell's others. \"HSE06, relaxed\" is no single point, but has each structure converged again in HSE06. At each charge DFT relaxed starting structures about the site. Where a first round of those gave a form of the wanted sort, with an even number of electrons, a learned potential proposed more. The lowest form of that sort was taken, which needn't be the lowest in the cell. Where hops were searched, it then settled, step by step, into any lower minimum that it reaches with its charge kept, either over less than 0.2 eV or, if that minimum is no hop away, by a way no higher than its lowest hop. The film wasn't annealed about it. At +1 it's the ion Cl⁻ at the chosen O's site, or within 2.5 Å of it. At −1, r²SCAN searched for a form that traps two further electrons on metals, of which one lies within 4.2 Å of that site or of the ion. Where there is none, or the level (+1/−1) lies over the conduction edge, it's a shallow donor as far as this search shows, and any such trap is at most metastable. Its starts had the ion at or beside its site, so that form and level are for an ion that has had no time to diffuse away. Parting into a neutral vacancy and a distant ion is often lower, and is estimated apart, where both were calculated. That adds the vacancy's formation energy to that of the added ion that is its cell's lowest in r²SCAN, with no interaction or barrier. Charge 0 wasn't searched, since all three traps of one electron that we tested gave it to the band in a larger cell. A formation energy has the Fermi level at the same method's conduction edge, counts Cl from ½Cl₂ and O from ½O₂ at rest, and has Kumagai and Oba's correction for a charge's images. A level (q/q′) is the Fermi level at which those charges' lowest forms tie. Unless they say otherwise, levels are counted from the same method's conduction edge in the perfect cell, with its atoms at rest, so a positive one is in the band. The valence edge is that cell's highest filled level, and a level under it means that the holes would rather be in the band. Two charges' forms may lie at different places, and what is calculated from both then includes the energy of that move. A site that has no such form, as one that traps nothing, has no value. At 30 sites of ten such defects in three compositions, r²SCAN's search was repeated with up to twice the starts and other random shakes. Of their 55 forms, 51 kept their energy within 0.05 eV. The other four differed by 0.3 to 0.5 eV (20 to 35% of r²SCAN's mean gap), two each way, so a search can miss a lower form. The two that fell were among the five traps beside F or Cl, so the level (+1/−1) may well be too high, there by 0.15 eV. In cells four times as large, relaxed again in r²SCAN at the lower cutoff and with no new search, 55 formation energies moved by 0.13 eV, and 39 levels by 0.12 (root mean squares; both about 9% of that gap). Those of charged added O, of two holes and of two trapped electrons moved by up to 0.5. At the same structures, 16 r²SCAN levels differed in VASP by 0.04 eV, and 47 formation energies by 0.08 (root mean squares; 3 and 6% of that gap). At 15 sites this defect's formation energy at +1 was higher there, by 0.13 eV (9%) on average, for a reason that we haven't traced. From each method's conduction edge, 27 two-electron levels of added O, and of N, F or Cl in an O's place, lay on average 0.60 eV higher in r²SCAN than in the RPA with G₀W₀'s edge, and 0.42 higher in HSE06 (20 and 14% of G₀W₀'s gap). DD-PBE0's and HISS's differed from the RPA's by 2 and 4% of it (root mean squares). No energy or level of this defect in an amorphous film was compared with a measurement, so those and their trends with composition are unchecked. In crystals, the enthalpies of making ZnCl₂, GaCl₃ and InCl₃ from their metals' oxides and Cl₂, with O₂ given off, were compared with measured ones, at 298 K and with r²SCAN's harmonic modes. HSE06's were 0.06 eV off for each Cl (a root mean square; 25% of these small enthalpies), within our bar of 0.2 eV, r²SCAN's 28%, DD-PBE0's 24% and HISS's 9%. HSE06's changes between metals were off by 12% of the measured changes, within our bar of 50%. None has dispersion, which would lower these open crystals, so errors may cancel there. HSE06's gap of amorphous InGaZnO₄ is 21% under measured ones, and DD-PBE0's and HISS's are 8 to 9% over."], "members": [{"member": "cell 1, site 98 (In4)", "note": "r²SCAN found no trap at it."}, {"member": "cell 2, site 171 (In3Ga)", "note": "r²SCAN found no trap at it."}, {"member": "cell 3, site 166 (In2GaZn)", "note": "r²SCAN found no trap at it."}, {"member": "cell 4, site 133 (In3Zn)", "r²SCAN": 1.22, "HSE06": 1.02, "DD-PBE0": 0.69, "HISS": 0.69, "HSE06, relaxed": 0.97}, {"member": "cell 5, site 103 (In3)", "note": "A form of it settled lower while its hops were searched. One of its forms is shallow in r²SCAN.", "HSE06": 0.78, "DD-PBE0": 0.45, "HISS": 0.37, "HSE06, relaxed": 0.74}, {"member": "cell 6, site 86 (In3Zn)", "note": "One of its forms is shallow in r²SCAN.", "HSE06": 0.96, "DD-PBE0": 0.64, "HISS": 0.71, "HSE06, relaxed": 0.89}, {"member": "cell 7, site 169 (In4)", "note": "r²SCAN found no trap at it."}]}, {"quantity": "the barrier of the lowest hop found at charge +1 (Cl moves to another place), in eV", "methods_and_checks": ["Plane-wave PAW DFT in our DFT code, in periodic amorphous cells of about 72 metal atoms that a learned potential quenched and r²SCAN relaxed. r²SCAN found the structures, and the hybrids are single points there. DD-PBE0 has 1/ε∞ of exact exchange, and HISS is a double range-separated hybrid. Each site is an O that was chosen at random, apart from its cell's others. \"HSE06, relaxed\" is no single point, but has each structure converged again in HSE06. At each charge DFT relaxed starting structures about the site. Where a first round of those gave a form of the wanted sort, with an even number of electrons, a learned potential proposed more. The lowest form of that sort was taken, which needn't be the lowest in the cell. Where hops were searched, it then settled, step by step, into any lower minimum that it reaches with its charge kept, either over less than 0.2 eV or, if that minimum is no hop away, by a way no higher than its lowest hop. The film wasn't annealed about it. At +1 it's the ion Cl⁻ at the chosen O's site, or within 2.5 Å of it. At −1, r²SCAN searched for a form that traps two further electrons on metals, of which one lies within 4.2 Å of that site or of the ion. Where there is none, or the level (+1/−1) lies over the conduction edge, it's a shallow donor as far as this search shows, and any such trap is at most metastable. Its starts had the ion at or beside its site, so that form and level are for an ion that has had no time to diffuse away. Parting into a neutral vacancy and a distant ion is often lower, and is estimated apart, where both were calculated. That adds the vacancy's formation energy to that of the added ion that is its cell's lowest in r²SCAN, with no interaction or barrier. Charge 0 wasn't searched, since all three traps of one electron that we tested gave it to the band in a larger cell. A hop moves the defect by over 1.5 Å, or changes which anions are bonded to each other. It keeps its charge all the way, and in r²SCAN has a barrier back of at least 0.15 eV. Ways on which the charge leaves for a band weren't aimed at, and don't count. A move of under 2.5 Å counts only if the ion both loses a metal and gains one. Changing places with an O was hardly searched. A hop may only cross the void that it's in, and leaving that can take several times as much, so the lowest doesn't show how mobile it is. Its hops were aimed at places between the film's atoms. Most leave its own site vacant, though an O may move in. Those by way of a second vacancy, which may be far lower, weren't searched. A hop's barrier is r²SCAN's highest saddle over the start, with no zero-point energy or correction for images. Where it has several, those within 0.1 eV of that one were tested too, and some lower ones, as where its prefactor is large. Its rate adds the waiting time over any of them that lengthens the wait by a quarter or more in some method. An untested one may still be the slowest. A rate is along that one way, and counts no time in any minimum but the start. A hop's end may fall further. A single hop may be undone, so these aren't the activation energies of diffusion. A hop is a site's lowest of its sort in r²SCAN, even where the defect would sooner ionise. A site has no value where none of that sort was converged, and may have none where its search suggests a lower one, so those that have one needn't be typical. Nor has it one in a method in which the hop is shallow, with a filled level at its start or a counted saddle over the conduction edge or within 0.3 eV of it. Of a site's hops that end with the same sort of bonds among anions, only the lowest counts, and none does where a lower way was left unjoined. At 14 sites of seven such defects in two compositions, r²SCAN's search was repeated with about twice the starts and paths. Two, of F and Cl in an O's place, found lower starts and hadn't ended. Of the others' 14 lowest barriers, eight stayed within 0.05 eV, and six fell, by 3 to 23%, so a lower hop is often missed. Converged again in cells four times as large, in r²SCAN at the lower cutoff, 13 barriers moved by 0.06 eV (root mean square; 4% of their mean), and one of them by about 20%. Another, which moves 26 atoms, didn't converge there. At the same structures, 94 r²SCAN barriers, none of them O₂'s, differed in VASP by 0.05 eV (root mean square; 4% of their mean), and the oxide ion's by 9%. Against the RPA at the same structures, 131 barriers of F, Cl, N₂ and the oxide ion differed by 8% in r²SCAN, 4% in HSE06, 5% in DD-PBE0 and 14% in HISS (root mean squares, over their mean of 1.3 eV). These defects' prefactors weren't tested, and nor was the harmonic approximation. We know of no measured barrier or rate that is surely this defect's, so these values are unchecked."], "members": [{"member": "cell 1, site 98 (In4)", "note": "It starts from a lower form than the first search's, into which it settled.", "r²SCAN": 0.96, "HSE06": 0.95, "DD-PBE0": 0.96, "HISS": 1.02, "HSE06, relaxed": 0.94}, {"member": "cell 2, site 171 (In3Ga)", "note": "Its own metals are In4.", "r²SCAN": 0.38, "HSE06": 0.37, "DD-PBE0": 0.37, "HISS": 0.37, "HSE06, relaxed": 0.38}, {"member": "cell 4, site 133 (In3Zn)", "note": "Its own metals are In3.", "r²SCAN": 0.5, "HSE06": 0.51, "DD-PBE0": 0.52, "HISS": 0.64, "HSE06, relaxed": 0.53}, {"member": "cell 5, site 103 (In3)", "note": "Its own metals are In4. It starts from a lower form than the first search's, into which it settled.", "r²SCAN": 1.86, "HSE06": 1.87, "DD-PBE0": 1.88, "HISS": 1.9, "HSE06, relaxed": 1.86}], "agreement": {"margin": 0.05, "all methods": {"on_each_member's_sign": {"agree": 4, "disagree": 0}, "on_each_pair's_order": {"agree": 6, "disagree": 0}}, "HSE06 against r²SCAN": {"on_each_member's_sign": {"agree": 4, "disagree": 0}, "on_each_pair's_order": {"agree": 6, "disagree": 0}, "mean_difference": 0.0, "mean_absolute_difference_as_percent_of_the_mean_size": 1.1, "mean_absolute_difference_in_changes_between_members_as_percent_of_their_mean_size": 1.6}, "DD-PBE0 against r²SCAN": {"on_each_member's_sign": {"agree": 4, "disagree": 0}, "on_each_pair's_order": {"agree": 6, "disagree": 0}, "mean_difference": 0.0075, "mean_absolute_difference_as_percent_of_the_mean_size": 1.4, "mean_absolute_difference_in_changes_between_members_as_percent_of_their_mean_size": 2.2}, "HISS against r²SCAN": {"on_each_member's_sign": {"agree": 4, "disagree": 0}, "on_each_pair's_order": {"agree": 6, "disagree": 0}, "mean_difference": 0.0575, "mean_absolute_difference_as_percent_of_the_mean_size": 6.8, "mean_absolute_difference_in_changes_between_members_as_percent_of_their_mean_size": 9.6}, "HSE06, relaxed against r²SCAN": {"on_each_member's_sign": {"agree": 4, "disagree": 0}, "on_each_pair's_order": {"agree": 6, "disagree": 0}, "mean_difference": 0.0025, "mean_absolute_difference_as_percent_of_the_mean_size": 1.4, "mean_absolute_difference_in_changes_between_members_as_percent_of_their_mean_size": 3.1}}}, {"quantity": "the formation energy at charge −1, in eV", "methods_and_checks": ["Plane-wave PAW DFT in our DFT code, in periodic amorphous cells of about 72 metal atoms that a learned potential quenched and r²SCAN relaxed. r²SCAN found the structures, and the hybrids are single points there. DD-PBE0 has 1/ε∞ of exact exchange, and HISS is a double range-separated hybrid. Each site is an O that was chosen at random, apart from its cell's others. \"HSE06, relaxed\" is no single point, but has each structure converged again in HSE06. At each charge DFT relaxed starting structures about the site. Where a first round of those gave a form of the wanted sort, with an even number of electrons, a learned potential proposed more. The lowest form of that sort was taken, which needn't be the lowest in the cell. Where hops were searched, it then settled, step by step, into any lower minimum that it reaches with its charge kept, either over less than 0.2 eV or, if that minimum is no hop away, by a way no higher than its lowest hop. The film wasn't annealed about it. At +1 it's the ion Cl⁻ at the chosen O's site, or within 2.5 Å of it. At −1, r²SCAN searched for a form that traps two further electrons on metals, of which one lies within 4.2 Å of that site or of the ion. Where there is none, or the level (+1/−1) lies over the conduction edge, it's a shallow donor as far as this search shows, and any such trap is at most metastable. Its starts had the ion at or beside its site, so that form and level are for an ion that has had no time to diffuse away. Parting into a neutral vacancy and a distant ion is often lower, and is estimated apart, where both were calculated. That adds the vacancy's formation energy to that of the added ion that is its cell's lowest in r²SCAN, with no interaction or barrier. Charge 0 wasn't searched, since all three traps of one electron that we tested gave it to the band in a larger cell. A formation energy has the Fermi level at the same method's conduction edge, counts Cl from ½Cl₂ and O from ½O₂ at rest, and has Kumagai and Oba's correction for a charge's images. A level (q/q′) is the Fermi level at which those charges' lowest forms tie. Unless they say otherwise, levels are counted from the same method's conduction edge in the perfect cell, with its atoms at rest, so a positive one is in the band. The valence edge is that cell's highest filled level, and a level under it means that the holes would rather be in the band. Two charges' forms may lie at different places, and what is calculated from both then includes the energy of that move. A site that has no such form, as one that traps nothing, has no value. At 30 sites of ten such defects in three compositions, r²SCAN's search was repeated with up to twice the starts and other random shakes. Of their 55 forms, 51 kept their energy within 0.05 eV. The other four differed by 0.3 to 0.5 eV (20 to 35% of r²SCAN's mean gap), two each way, so a search can miss a lower form. The two that fell were among the five traps beside F or Cl, so the level (+1/−1) may well be too high, there by 0.15 eV. In cells four times as large, relaxed again in r²SCAN at the lower cutoff and with no new search, 55 formation energies moved by 0.13 eV, and 39 levels by 0.12 (root mean squares; both about 9% of that gap). Those of charged added O, of two holes and of two trapped electrons moved by up to 0.5. At the same structures, 16 r²SCAN levels differed in VASP by 0.04 eV, and 47 formation energies by 0.08 (root mean squares; 3 and 6% of that gap). At 15 sites this defect's formation energy at +1 was higher there, by 0.13 eV (9%) on average, for a reason that we haven't traced. From each method's conduction edge, 27 two-electron levels of added O, and of N, F or Cl in an O's place, lay on average 0.60 eV higher in r²SCAN than in the RPA with G₀W₀'s edge, and 0.42 higher in HSE06 (20 and 14% of G₀W₀'s gap). DD-PBE0's and HISS's differed from the RPA's by 2 and 4% of it (root mean squares). No energy or level of this defect in an amorphous film was compared with a measurement, so those and their trends with composition are unchecked. In crystals, the enthalpies of making ZnCl₂, GaCl₃ and InCl₃ from their metals' oxides and Cl₂, with O₂ given off, were compared with measured ones, at 298 K and with r²SCAN's harmonic modes. HSE06's were 0.06 eV off for each Cl (a root mean square; 25% of these small enthalpies), within our bar of 0.2 eV, r²SCAN's 28%, DD-PBE0's 24% and HISS's 9%. HSE06's changes between metals were off by 12% of the measured changes, within our bar of 50%. None has dispersion, which would lower these open crystals, so errors may cancel there. HSE06's gap of amorphous InGaZnO₄ is 21% under measured ones, and DD-PBE0's and HISS's are 8 to 9% over."], "members": [{"member": "cell 4, site 133 (In3Zn)", "note": "Its own metals are In4.", "r²SCAN": 3.98, "HSE06": 3.68, "DD-PBE0": 3.33, "HISS": 3.16, "HSE06, relaxed": 3.6}, {"member": "cell 5, site 103 (In3)", "note": "Its own metals are In4. One of its forms is shallow in r²SCAN.", "HSE06": 3.46, "DD-PBE0": 3.12, "HISS": 3.17, "HSE06, relaxed": 3.43}, {"member": "cell 6, site 86 (In3Zn)", "note": "One of its forms is shallow in r²SCAN.", "HSE06": 2.99, "DD-PBE0": 2.67, "HISS": 2.79, "HSE06, relaxed": 2.93}]}]}